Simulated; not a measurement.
{"formula": "Ba3AgGa", "space_group": "C2/m", "property": "Bader charges", "method": {"name": "r²SCAN, with Bader's analysis of the density", "program": "our DFT code", "known_error": "In our tests on over 100 crystals, our DFT code's and VASP's mean charges of an element differed by 0.01 e in the median, and by about 0.3 e at most, in perchlorates, where our DFT code's match a calculation with all the electrons."}, "notes": ["Sites are numbered by element in the order of the structure's list, and are given only where an element's atoms differ by 0.05 e or more.", "A Bader charge is not an oxidation state: in a salt it's usually smaller, and in an alloy it also counts how the atoms share the space.", "Our own script averages the atoms' charges, and gives any maximum of the density on a bond between two like atoms of a non-metal or metalloid to those atoms.", "The remaining notes are on the crystal's structure and ground state.", "r²SCAN can give a metal moments that are too large, or that the real one lacks, and can choose the wrong order."], "caution": "Some of these results are doubtful; see the notes after them.", "values": {"mean_charges_e": null}, "structure": {"cell": {"a": 19.76, "b": 4.449, "c": 10.087, "beta": 99.94}, "sites": [["Ba", "4i", 0.0642, 0, 0.3435], ["Ba", "4i", 0.2189, 0, 0.6964], ["Ba", "4i", 0.4002, 0, 0.0413], ["Ag", "4i", 0.4345, 0, 0.4001], ["Ga", "4i", 0.2279, 0, 0.0457]], "relaxed_in": "r²SCAN", "starting_structure": "a calculated one from the Alexandria database"}, "ground_state": {"method": "r²SCAN", "program": "our DFT code", "energy_above_hull_meV_per_atom": 46, "magnetic_order": "ferrimagnetic", "kind_of_order_is_decided_in_this_method": false}, "notes_on_the_results": {"notes": ["A run for this analysis departs from the ground state's: a moment differs by 0.53 μB. So one of the two isn't converged, or they are in different states. For that reason its figures, which follow, don't count as the crystal's values.", "Bader charges, in e, as each element's mean: Ba +0.84, Ag −1.35 and Ga −1.18.", "Where an element's atoms differ, their charges by site are: Ba1 +0.81, Ba2 +0.95 and Ba3 +0.76.", "The atoms' regions have mean volumes, in Å³, of: Ba 43.9, Ag 48.0 and Ga 38.8.", "The remaining notes are on the crystal's structure and ground state.", "The magnetic order is undecided, since the lowest states are too close to rank with confidence."]}, "run_times": {"this_property": ["Our DFT code, r²SCAN single point with Bader charges (10 atoms, 240 k-points, spin-polarised): 14 min on 16 vCPUs (Intel Xeon)."]}}